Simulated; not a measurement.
{"material": "amorphous SrTiO₃", "defect": "interstitial H", "method": "These results are calculated by density functional theory, in the hybrid HSE06 unless a key names another functional. The film is modelled by 6 periodic cells, with no surface, which were chosen from 8 for a low energy and a wide gap. First the learned potential PET-MAD-S 1.6 quenched them from the melt at about 60 K/ps, with springs to keep hot anions from pairing. r²SCAN then aged each by keeping whichever of over 100 local disturbances lowered it, and r²SCAN+rVV10 relaxed it to zero stress. Plain r²SCAN then relaxed its atoms once more. Each site is a random hollow of a cell. The film only relaxes about the defect, and isn't melted or annealed with it, so an impurity that was there during growth may be bonded otherwise. The search can move the defect by a bond or more, and to another place at each charge. Our plane-wave PAW DFT code relaxed each charge at fixed volume and spin, first in r²SCAN (500 eV) from distorted starts and from the neighbouring charges' structures, and then in HSE06 (450 eV) from the best of those, at Γ. Spin–orbit coupling and zero-point motion are left out. Charged cells have Kumagai and Oba's correction, and vertical levels that of Gake et al., both in our own code, with the film's dielectric constants from perturbation theory in r²SCAN, at Γ in one to three of its cells.", "known_error": "In our tests, mostly on vacancies, H and main-group guests in oxides and nitrides, a site's thermodynamic level in HSE06 moved by 0.05 eV in VASP at the same structures (root mean square), by 0.2 in a cell four times as large, and by 0.2 with 60% more starts, which moved a mean of six sites by 0.1. Most hardly moved, and a few by 1 eV or more. Those starts moved HSE06's vertical levels by 0.4 eV, and formation energies in both HSE06 and r²SCAN by 0.2, apart from two sites in Si₃N₄. Where we compared them, HSE06's gaps of such cells lay from about 1.5 eV under measured ones (SiO₂ and AlN) to about 1 over (Nb₂O₅), so whether a level near an edge is in a real film's gap isn't settled.", "check_against_measurements": "In HSE06, eleven vertical levels in amorphous oxides were 0.9 eV from measured absorption, photoemission and detrapping energies (root mean square), which misses our bar of 0.6, though an absorption also has the attraction that these leave out. The error in a change was 1.2 eV, against 2.1 for predicting none. HSE06's thermodynamic levels in two silicate glasses failed against redox potentials in melts: under 80% of pairs were in order, and changes were worse than predicting none. A melt compensates each charge and these cells don't, and the errors follow the defect's charge, by about 1 eV for each unit.", "definitions": "A level is the Fermi level at which two relaxed charges are equal in energy, whatever barrier lies between them. A vertical level keeps the atoms of its first charge, and has no attraction between electron and hole. Each method's edges are its own highest filled and lowest empty levels of the same cell with nothing added. They can be tail states, and they and the film's own traps can lie on the miscoordinated atoms that a fast quench leaves. U is the level at which a charge gains an electron less that at which it loses one. It is given only at sites where every carrier is on or beside the defect, so its mean needn't be the difference of the mean levels. A carrier counts as spread if under about half of it lies in a sphere of 15 atoms' volume. So small a cell can't hold a shallow, hydrogen-like state. A state with no unpaired electron is spin-restricted. Each method has its own state of each charge, which is the lowest that it found, except that one with a spread carrier has to be 0.7 eV lower to count, and one with a carrier trapped elsewhere 0.5 eV. Charges that weren't tried can be lower, as the film itself can trap further carriers. A bond is any contact within 0.45 Å of the covalent radii's sum that no third atom bridges at over 80°. Formation energies have the Fermi level at the method's own valence edge, and exchange atoms with H₂ molecules. They leave out what the glass itself gained, where undoing the defect shows a gain. An atom's spin or share is that in its Voronoi cell.", "charges_tried": ["+1", "0", "−1"], "site": "1 of 6", "place_angstrom": [2.38, 9.05, 9.47], "the_host_cells_atoms_by_number_of_bonds_in_r2scan": {"O": {"2": 1, "3": 10, "4": 48, "5": 4}, "Sr": {"5": 1, "6": 8, "7": 9, "8": 2, "9": 1}, "Ti": {"4": 3, "5": 17, "6": 1}}, "structure_before_relaxing_made_from_the_r2scan_host": {"lattice_angstrom": [[11.994, 0.197, -0.07], [0.201, 11.336, -0.005], [-0.07, -0.004, 11.372]], "positions_angstrom": {"O1": [6.09, 8.3, 1.31], "O2": [8.15, 10.13, 2.03], "O3": [11.66, 6.28, 7.57], "O4": [7.98, 3.08, 9.49], "O5": [3.28, 1.08, 1.84], "O6": [11.63, 4.36, 5.38], "O7": [2.01, 10.99, 9.02], "O8": [2.81, 3.85, 11.35], "O9": [4.29, 8.59, 3.77], "O10": [4.57, 6.21, 6.35], "O11": [7.09, 2.88, 3.78], "O12": [4.93, 10.62, 11.41], "O13": [2.31, 11.49, 6.18], "O14": [8.12, 6.04, 11.34], "O15": [1.12, 10.56, 0.79], "O16": [10.09, 4.33, 10.76], "O17": [11.24, 0.11, 7.97], "O18": [6.34, 3.1, 7.26], "O19": [0.9, 2.16, 8.48], "O20": [9.25, 8.57, 6.23], "O21": [9.56, 2.93, 4.23], "O22": [7.79, 4.93, 5.82], "O23": [4.37, 6.12, -0.12], "O24": [10.22, 0.07, 12.96], "O25": [8.97, 10.88, 7.54], "O26": [0.01, 1.77, 0.14], "O27": [7.5, 10.69, 4.61], "O28": [1.39, 10.62, 3.68], "O29": [10.06, -0.73, 5.0], "O30": [4.81, 1.34, 4.69], "O31": [5.45, 10.7, 2.8], "O32": [4.74, 3.23, 2.61], "O33": [8.25, 8.43, 8.92], "O34": [5.12, 7.76, 8.53], "O35": [9.58, 11.14, 10.25], "O36": [4.48, 2.45, 9.77], "O37": [12.39, 13.31, 2.86], "O38": [6.13, 3.93, 0.17], "O39": [0.68, 5.22, 2.01], "O40": [6.35, 1.45, 1.65], "O41": [8.4, 3.33, 1.28], "O42": [7.12, 8.16, 4.42], "O43": [5.22, 9.85, 6.03], "O44": [9.83, 8.31, 3.54], "O45": [2.27, 2.15, 4.55], "O46": [6.62, 10.97, 8.75], "O47": [-0.22, 1.33, 5.84], "O48": [4.57, 4.8, 8.81], "O49": [4.4, 1.14, 7.47], "O50": [8.0, 5.59, 8.46], "O51": [9.63, 3.23, 7.26], "O52": [2.21, 7.55, 1.83], "O53": [7.51, 9.99, 11.02], "O54": [2.61, 8.08, 7.53], "O55": [3.04, 5.38, 3.61], "O56": [10.24, 8.73, 0.45], "O57": [9.45, 5.47, 3.42], "O58": [0.33, 7.6, 9.86], "O59": [11.9, 8.99, 7.14], "O60": [0.78, 7.37, 4.32], "O61": [3.47, 3.27, 6.62], "O62": [6.75, 5.18, 2.92], "O63": [2.16, 5.92, 8.65], "Sr64": [9.96, 6.74, 9.65], "Sr65": [6.41, 1.33, 10.59], "Sr66": [4.73, 6.64, 2.34], "Sr67": [5.03, 4.28, 4.93], "Sr68": [2.3, 3.32, 2.38], "Sr69": [2.48, 8.97, 5.35], "Sr70": [6.99, 7.32, 6.85], "Sr71": [1.75, 6.1, 11.19], "Sr72": [6.67, 0.59, 6.54], "Sr73": [11.78, 9.18, 2.56], "Sr74": [-0.04, 9.91, 10.06], "Sr75": [8.47, 0.95, 3.17], "Sr76": [4.3, 10.08, 8.4], "Sr77": [3.23, 9.9, 1.84], "Sr78": [10.38, 2.11, 9.43], "Sr79": [2.38, 1.46, 10.65], "Sr80": [1.27, 4.2, 7.23], "Sr81": [10.74, 3.95, 1.96], "Sr82": [6.41, 7.42, 10.43], "Sr83": [8.27, 7.2, 2.15], "Sr84": [10.73, 6.7, 5.3], "Ti85": [4.41, 4.39, 10.7], "Ti86": [0.86, 7.32, 8.16], "Ti87": [8.32, 4.26, 11.03], "Ti88": [5.77, 9.5, 4.38], "Ti89": [11.96, 0.8, 1.38], "Ti90": [1.63, 6.36, 3.08], "Ti91": [0.91, 0.54, 7.72], "Ti92": [4.81, 1.26, 2.72], "Ti93": [3.47, 1.47, 5.9], "Ti94": [6.34, 10.05, 1.13], "Ti95": [9.3, 10.22, 0.55], "Ti96": [7.97, 4.0, 7.76], "Ti97": [8.2, 10.2, 9.12], "Ti98": [0.95, 0.9, 4.45], "Ti99": [10.62, 2.98, 5.68], "Ti100": [3.86, 6.63, 7.9], "Ti101": [8.18, 4.41, 4.14], "Ti102": [8.75, 9.27, 4.61], "Ti103": [10.47, 10.13, 6.71], "Ti104": [6.5, 3.46, 2.02], "Ti105": [4.69, 3.03, 8.06], "H106": [2.38, 9.05, 9.47]}}, "gap_in_hse06_ev": 4.8, "gap_in_r2scan_ev": 3.48, "levels": [{"charges": "+1/0", "above_valence_edge_in_hse06_ev": 3.98, "below_conduction_edge_in_hse06_ev": 0.82, "above_valence_edge_in_r2scan_ev": 3.29, "notes_on_hse06": ["Here a carrier lies mainly on the film's atoms beyond the defect's first neighbours at charge 0, in a trap that the film has anyway or that the defect made."]}, {"charges": "0/−1", "above_valence_edge_in_hse06_ev": 3.85, "below_conduction_edge_in_hse06_ev": 0.94, "above_valence_edge_in_r2scan_ev": 2.89, "notes_on_hse06": ["Here a carrier lies mainly on the film's atoms beyond the defect's first neighbours at charge 0, in a trap that the film has anyway or that the defect made."]}, {"charges": "+1/−1", "above_valence_edge_in_hse06_ev": 3.92, "below_conduction_edge_in_hse06_ev": 0.88, "above_valence_edge_in_r2scan_ev": 3.09}], "vertical_levels": [{"from_charge": "−1", "to_charge": "0", "above_valence_edge_in_hse06_ev": 0.24, "below_conduction_edge_in_hse06_ev": 4.56}], "states_in_hse06": [{"charge": "+1", "unpaired_electrons": 0, "carriers": "on or beside the defect", "lowest_of_the_charges_tried_at_fermi_levels": "below 3.92 eV", "formation_energy_in_hse06_ev": -3.59, "formation_energy_in_r2scan_ev": -2.74, "correction_included_in_hse06_ev": 0.11, "bonds_of_the_added_H": "O at 0.97, Sr at 2.64, Sr at 2.66 Å", "unpaired_electrons_tried_in_either_method": [0], "starts": {"HSE06": 1, "r²SCAN": 22}, "largest_force_ev_per_angstrom": 0.033, "relaxed_positions_of_atoms_that_moved_over_0.15_angstrom": {"O1": [6.25, 8.29, 1.19], "O33": [8.15, 8.46, 9.12], "O35": [9.7, 11.03, 10.24], "O46": [6.48, 10.9, 8.87], "O53": [7.54, 10.42, 11.14], "O59": [11.75, 8.98, 7.3], "Sr65": [6.46, 1.48, 10.61], "Sr76": [4.16, 10.05, 8.22], "Sr82": [6.35, 7.15, 10.37], "Ti94": [6.52, 10.02, 1.26], "H106": [5.43, 10.46, 10.49]}}, {"charge": "0", "unpaired_electrons": 1, "carriers": "some trapped elsewhere in the film", "formation_energy_in_hse06_ev": 0.39, "formation_energy_in_r2scan_ev": 0.55, "bonds_of_the_added_H": "O at 0.97, Sr at 2.66, Sr at 2.67 Å", "atoms_with_most_spin": [{"atom": "Ti98", "spin": 0.8, "from_the_added_atom_angstrom": 7.0, "bonds": "O at 1.85, O at 1.93, O at 1.97, O at 2.05, O at 2.19 Å"}], "other_minima": [{"uncorrected_energy_over_this_in_hse06_ev": 0.5, "unpaired_electrons": 1, "carriers": "on or beside the defect"}], "unpaired_electrons_tried_in_either_method": [1], "starts": {"HSE06": 3, "r²SCAN": 25}, "largest_force_ev_per_angstrom": 0.023, "relaxed_positions_of_atoms_that_moved_over_0.15_angstrom": {"O1": [6.25, 8.27, 1.15], "O25": [8.85, 10.85, 7.64], "O26": [-0.02, 1.67, -0.02], "O28": [1.46, 10.49, 3.65], "O33": [8.11, 8.47, 9.13], "O35": [9.7, 11.0, 10.22], "O37": [12.48, 13.27, 2.7], "O45": [2.26, 2.31, 4.63], "O46": [6.47, 10.92, 8.86], "O53": [7.54, 10.47, 11.14], "O59": [11.72, 8.96, 7.34], "Sr65": [6.46, 1.5, 10.61], "Sr76": [4.13, 10.08, 8.19], "Sr82": [6.32, 7.08, 10.34], "Ti94": [6.51, 10.0, 1.23], "H106": [5.41, 10.48, 10.48]}}, {"charge": "−1", "unpaired_electrons": 0, "lowest_of_the_charges_tried_at_fermi_levels": "above 3.92 eV", "formation_energy_in_hse06_ev": 4.24, "formation_energy_in_r2scan_ev": 3.44, "correction_included_in_hse06_ev": 0.08, "bonds_of_the_added_H": "Ti at 1.87, Ti at 1.99, Sr at 2.63 Å", "other_minima": [{"uncorrected_energy_over_this_in_hse06_ev": 0.24, "unpaired_electrons": 2, "carriers": "some trapped elsewhere in the film"}], "unpaired_electrons_tried_in_either_method": [0, 2], "starts": {"HSE06": 3, "r²SCAN": 20}, "largest_force_ev_per_angstrom": 0.043, "relaxed_positions_of_atoms_that_moved_over_0.15_angstrom": {"O1": [6.16, 8.27, 1.12], "O3": [11.66, 6.13, 7.57], "O17": [11.21, 0.16, 8.11], "O19": [0.95, 2.05, 8.38], "O20": [9.07, 8.32, 6.24], "O29": [10.1, -0.94, 5.02], "O33": [8.05, 8.49, 9.05], "O34": [4.92, 7.77, 8.59], "O46": [6.69, 11.11, 8.73], "O53": [7.52, 10.37, 11.04], "O54": [2.38, 7.89, 7.44], "O58": [0.33, 7.42, 9.99], "O59": [11.46, 8.81, 7.7], "Sr64": [9.88, 6.87, 9.58], "Sr73": [11.64, 9.31, 2.85], "Sr76": [4.44, 10.16, 8.54], "Sr82": [6.29, 7.13, 10.35], "Ti86": [0.8, 7.14, 8.27], "Ti91": [0.92, 0.38, 7.66], "Ti102": [8.78, 9.19, 4.74], "Ti103": [10.68, 10.2, 6.85], "H106": [0.46, 10.31, 6.4]}}]}